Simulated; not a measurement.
{"formula": "Rh2AuZn9", "space_group": "P4/mmm", "property": "orbital make-up of the electronic states", "method": {"name": "r²SCAN, with Löwdin's projections of the states", "program": "our DFT code", "known_error": "In our tests on 61 crystals, our DFT code and VASP agreed within 0.05 eV on a centre and 1 point on a share nine times in ten, but another choice of orbitals often changes a share by 10 to 60% of itself, and typically moves a centre by 0.1 eV, or by 0.3 for an early metal's d and 0.7 for a metal's p."}, "notes": ["Our DFT code projects the states on free atoms' orbitals, made orthogonal by Löwdin's method, and our own script averages over energy, so counts and shares are approximate.", "A shell's centre is the mean energy of the middle 80% of its filled states, over all its element's atoms, and its marks are the means around their 10% and 90% points. Its count includes its share of the bonds, so a formally empty shell has one too.", "In our tests against measurement (in arXiv:1505.05245 and arXiv:2007.11150), r²SCAN put the d states of Zn and Cd 1.6 to 3.2 eV too high.", "Energies are from the Fermi level, and states are counted down to −12 eV, or −17 for Zn 3d. A shell may have gaps between its marks, so its centre is a mean and needn't be a level. Weight in a distant band can pull a mark far out, and the centre too.", "Densities of states are of both spins, and are converged to about 5%, except beside narrow peaks and in dips. Those at the Fermi level are averaged over about 0.1 eV, so beside a steep edge they take in its tail.", "These states are calculated without spin–orbit coupling, which would split Au 5d."], "caution": "Some of these results are doubtful; see the notes after them.", "structure": {"cell": {"a": 3.805, "c": 11.539}, "sites": [["Rh", "2g", 0, 0, 0.342], ["Au", "1a", 0, 0, 0], ["Zn", "1c", 0.5, 0.5, 0], ["Zn", "2e", 0, 0.5, 0.5], ["Zn", "2h", 0.5, 0.5, 0.3347], ["Zn", "4i", 0, 0.5, 0.1765]], "relaxed_in": "r²SCAN", "starting_structure": "a calculated one from the Alexandria database"}, "values": {"filled_shells": {"Rh 4d": {"electrons_per_atom": 8.9, "centre_eV": -2.54, "lower_mark_eV": -4.9, "upper_mark_eV": -1.0}, "Au 5d": {"electrons_per_atom": 9.8, "centre_eV": -5.46, "lower_mark_eV": -7.6, "upper_mark_eV": -4.2}, "Zn 3d": {"electrons_per_atom": 10.0, "centre_eV": -7.81, "lower_mark_eV": -8.4, "upper_mark_eV": -7.1}}, "states_at_the_fermi_level_per_eV_per_atom": 0.28, "mean_states_per_eV_per_atom_in_ranges_from_the_fermi_level": {"−1.5 to 0 eV": 0.41, "−0.3 to 0 eV": 0.29, "0 to 0.3 eV": 0.25, "0 to 1.5 eV": 0.26}, "shares_at_the_fermi_level_percent": {"Rh 4d": 27, "Zn 3d": 2, "Au 5d": 1, "the rest": 69}, "states_at_the_fermi_level_per_eV_per_atom_of_its_element": {"Rh 4d": 0.46, "Au 5d": 0.044, "Zn 3d": 0.007}}, "ground_state": {"method": "r²SCAN", "program": "our DFT code", "energy_above_hull_meV_per_atom": 24, "magnetic_order": "none"}, "notes_on_the_results": {"notes": ["Within 1.5 eV of the Fermi level the density of states, per eV and atom and averaged over about 0.1 eV, is highest (0.56) at −1.40 eV. Within 1.5 eV of the Fermi level it is lowest (0.20) at the upper end of that range.", "The rest of the states lies in shells that aren't named, such as most elements' outer s, or in no orbital, as between the atoms. At the Fermi level it is so large that the named shells are a poor description. Most metals' empty p shells aren't projected on, so their neighbours' counts and shares take in part of that weight."]}, "run_times": {"this_property": ["Our DFT code, r²SCAN single point with density of states (12 atoms, 243 k-points, 1,734-point k-mesh for the density of states): 17 s on 16 vCPUs (AMD EPYC)."]}}